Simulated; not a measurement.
{"material": "amorphous SiO₂/largely crystalline HfO₂ with an oxide layer of Bi", "family": "dipole layers between amorphous silica and largely crystalline hafnia", "design": {"dopant": "Bi", "codopant": null, "share": 50}, "added_cations_1e14_per_cm2": {"Bi": 7.26}, "method": "Learned potentials made this structure. NEP89 quenched the two films, and PET-MAD relaxed them, and then, with every mass set to 25 u, melted the middle of the stack at 5000 K, held it at 3200 K for 4.5 ps, cooled it to 1400 K in 9 ps and then to 100 K, and relaxed it. r²SCAN at 500 eV (PAW, Γ point, dipole correction) then relaxed it for up to 12 steps, towards 0.12 eV/Å. Atoms tagged 0 stayed where the potentials put them, and those tagged 2 moved as one body. The undoped stacks' and crystalline oxides' values were calculated beforehand in the DFT code, with the same PAW files. A threshold shift is the vacuum step of a blank, which is the same stack with a layer of HfO₂, less this stack's.", "check_against_measurements": "This method missed its check: for six elements, differences between mean shifts were 0.32 V off, where 0.25 was allowed and predicting no change gives 0.44. That supports a large change's direction, and not its size. The other quantities are unchecked. No measured shift was compared for Bi.", "limits": "There is no silicon channel, gate metal or fixed charge, and the layer was put at the interface by hand. The potentials have no explicit long-range electrostatics. PET-MAD's energies favour large dipoles more than r²SCAN's do, so it probably exaggerates differences between layers. The slab's free faces can set its gap. The melt's height is fixed by an assumed volume for each oxide, which the added thickness mostly repeats.", "note": "This is one small glass. Its step scatters from glass to glass by 0.6 to 1.2 V, depending on the layer, so only the mean of many is a prediction. A state's shares are as the DFT code divides it among the atoms, and another division would give other shares.", "zero_of_the_shifts": "The blank only adds HfO₂ to HfO₂, which should shift nothing, yet its vacuum step lies 0.26 ± 0.05 V from that of the stack with no layer, for an unknown cause. So the zero of these shifts is unsure by about that much, and those from the blank were mostly more negative than the measured ones.", "threshold_shift_of_all_cells_V": {"mean": -0.673, "standard_error": 0.064, "cells": 128, "mean_from_the_stack_with_no_layer": -0.408}, "r2SCAN": {"vacuum_step_hafnia_less_silica_eV": -1.708, "slab_gap_eV": 3.461, "highest_filled_state_shares": {"O": 0.8, "Si": 0.01, "Hf": 0.03, "Bi": 0.15}, "lowest_empty_state_shares": {"O": 0.45, "Si": 0.01, "Hf": 0.04, "Bi": 0.5}, "threshold_shift_V": 1.16, "largest_force_left_eV_per_angstrom": 1.105, "dopants": {"Bi": {"effective_coordination_number": 3.66, "oxygen_bond_angstrom": 2.187, "share_of_its_oxygens_on_Si": 0.4, "share_of_its_oxygens_on_Hf": 0.56}}, "Si_O_Si_bridges": 43, "oxygens_on_one_Si": 10, "O_O_bonds": 0}, "structure_from_the_learned_potentials": {"cell_angstrom": [10.5, 10.5, 30.0], "elements": "O O Si Si O O O O O Si O O O Si Si Si O O Si O Si O O Si O Si O Si O O O O O O O Si Si O Si O Si Si Si O O O Si Si O Si O O O O Si O O Si O O O O O O Si O O O O O Si O Hf O O O O Hf Hf Hf O O O O O Hf O Hf O Hf O O O O Hf Hf O O Hf O O O Hf Hf Hf O O O O Hf O O Hf O O Hf Hf O O O O O O O O Hf O Hf O O O O Hf O O O Hf Hf O Hf O O Hf O Bi O O O O O O O Bi O Bi O Bi Bi O Bi O O Bi Bi", "tags": "01011100010100111110101100111011011000000010000101000001101110110101001122121222111121212111222212121112122211222112112212211112111212212221121211111111111111111111", "positions_angstrom": [[4.548, 9.423, 6.448], [9.906, 3.597, 9.405], [1.286, 8.733, 9.057], [0.62, 2.632, 9.905], [1.994, 0.453, 13.634], [4.226, 10.091, 9.672], [8.358, 1.677, 8.618], [8.595, 7.397, 7.912], [8.01, 4.345, 7.724], [4.889, 5.674, 10.234], [7.079, 8.586, 5.959], [3.246, 1.308, 10.915], [4.397, 6.359, 8.835], [4.321, 5.8, 7.339], [6.125, 7.43, 12.148], [2.782, 9.512, 13.665], [9.035, 8.65, 10.254], [8.179, 3.802, 11.58], [1.79, 6.505, 13.619], [0.946, 1.65, 8.6], [9.362, 7.332, 9.356], [2.76, 8.645, 8.37], [5.943, 1.477, 9.857], [2.087, 2.066, 14.033], [8.089, 6.135, 5.732], [7.242, 4.876, 6.379], [6.77, 8.763, 11.536], [4.345, 1.234, 9.681], [3.63, 9.52, 12.262], [6.336, 0.711, 5.476], [4.875, 6.911, 11.289], [4.055, 4.464, 10.923], [6.229, 2.314, 7.516], [0.221, 6.16, 13.866], [2.602, 3.116, 12.865], [0.662, 1.818, 6.99], [0.393, 9.435, 6.383], [3.767, 2.085, 8.45], [6.037, 2.273, 5.918], [2.039, 2.406, 6.414], [8.977, 3.139, 8.187], [6.831, 1.205, 8.516], [3.106, 10.136, 10.866], [0.237, 0.528, 6.084], [6.647, 10.227, 7.895], [4.456, 2.57, 5.777], [3.451, 2.866, 7.033], [8.32, 9.298, 11.566], [1.895, 8.942, 5.941], [2.611, 4.207, 11.653], [9.952, 2.892, 6.905], [6.951, 3.549, 5.407], [3.434, 4.455, 7.315], [9.718, 8.455, 5.789], [8.378, 7.651, 6.324], [3.087, 2.192, 15.282], [1.719, 3.71, 10.401], [3.227, 8.516, 6.796], [9.023, 8.82, 12.968], [2.201, 5.678, 12.26], [9.451, 7.961, 16.001], [3.613, 6.975, 6.468], [1.887, 8.15, 13.565], [6.394, 5.1, 10.023], [6.135, 9.835, 6.398], [8.875, 6.02, 10.16], [0.512, 7.299, 9.234], [7.249, 6.217, 12.177], [0.296, 9.447, 7.996], [5.799, 5.492, 6.773], [7.728, 5.198, 10.954], [1.656, 9.514, 10.445], [1.454, 0.208, 23.064], [5.289, 8.962, 22.584], [8.835, 2.771, 16.599], [0.086, 0.212, 24.536], [2.47, 8.647, 19.296], [9.291, 1.958, 24.164], [1.453, 7.208, 23.062], [9.291, 8.956, 24.166], [6.933, 7.224, 21.022], [9.2, 4.369, 20.262], [9.235, 10.409, 20.566], [9.207, 7.782, 20.134], [5.334, 7.211, 24.543], [7.595, 9.104, 20.338], [8.146, 0.208, 24.592], [3.953, 5.34, 20.665], [2.566, 1.958, 22.78], [7.449, 5.43, 20.255], [3.981, 0.632, 20.472], [1.189, 3.952, 17.04], [0.086, 7.211, 24.537], [8.146, 3.709, 24.591], [4.038, 8.957, 24.168], [6.702, 7.208, 23.069], [2.631, 1.785, 18.322], [0.038, 5.464, 22.579], [5.478, 1.974, 20.314], [7.814, 1.958, 22.78], [5.505, 5.608, 19.462], [6.999, 0.799, 16.333], [9.264, 7.657, 17.947], [1.453, 3.708, 23.063], [9.174, 1.993, 20.516], [8.145, 7.207, 24.593], [5.334, 0.21, 24.541], [7.815, 5.459, 22.779], [7.971, 1.794, 18.891], [3.867, 9.061, 20.645], [7.816, 8.958, 22.78], [5.334, 3.71, 24.543], [4.038, 5.458, 24.169], [1.445, 3.781, 20.976], [6.741, 3.616, 20.943], [4.039, 1.957, 24.169], [6.815, 2.67, 16.986], [0.242, 1.942, 19.531], [0.039, 8.963, 22.58], [5.288, 5.463, 22.585], [2.475, 5.578, 19.293], [0.086, 3.71, 24.535], [2.893, 3.709, 24.591], [1.542, 0.095, 20.993], [1.084, 7.195, 21.011], [2.236, 1.915, 20.196], [7.657, 6.28, 18.343], [6.703, 0.207, 23.069], [6.659, 0.327, 20.978], [8.22, 0.393, 11.49], [0.114, 6.213, 18.406], [2.894, 0.208, 24.591], [5.892, 7.309, 18.122], [0.038, 1.963, 22.578], [2.567, 8.959, 22.776], [7.782, 9.131, 18.326], [9.29, 5.458, 24.165], [6.702, 3.709, 23.069], [5.287, 1.964, 22.585], [0.483, 5.414, 20.278], [4.302, 6.458, 17.198], [2.893, 7.208, 24.59], [0.406, 9.027, 20.295], [2.566, 5.459, 22.778], [3.199, 3.299, 17.09], [5.467, 2.465, 18.392], [5.445, 8.739, 19.432], [3.909, 3.264, 20.574], [5.923, 4.024, 15.9], [3.833, 7.194, 21.229], [2.693, 5.944, 14.856], [0.096, 9.114, 18.31], [5.86, 9.549, 14.893], [0.158, 1.782, 11.193], [9.06, 2.048, 12.444], [3.764, 9.402, 14.952], [8.942, 0.534, 17.427], [4.859, 5.873, 15.191], [6.169, 8.031, 16.271], [8.877, 7.121, 14.2], [0.532, 2.49, 14.381], [5.753, 7.674, 13.695], [10.25, 4.034, 15.65], [2.142, 7.098, 17.795]]}, "structure_after_r2SCAN": {"cell_angstrom": [10.5, 10.5, 30.0], "elements": "O O Si Si O O O O O Si O O O Si Si Si O O Si O Si O O Si O Si O Si O O O O O O O Si Si O Si O Si Si Si O O O Si Si O Si O O O O Si O O Si O O O O O O Si O O O O O Si O Hf O O O O Hf Hf Hf O O O O O Hf O Hf O Hf O O O O Hf Hf O O Hf O O O Hf Hf Hf O O O O Hf O O Hf O O Hf Hf O O O O O O O O Hf O Hf O O O O Hf O O O Hf Hf O Hf O O Hf O Bi O O O O O O O Bi O Bi O Bi Bi O Bi O O Bi Bi", "tags": "01011100010100111110101100111011011000000010000101000001101110110101001122121222111121212111222212121112122211222112112212211112111212212221121211111111111111111111", "positions_angstrom": [[4.548, 9.423, 6.448], [9.887, 3.589, 9.419], [1.286, 8.733, 9.057], [0.614, 2.63, 9.904], [1.953, 0.575, 13.643], [4.219, 10.11, 9.674], [8.358, 1.677, 8.618], [8.595, 7.397, 7.912], [8.01, 4.345, 7.724], [4.853, 5.704, 10.254], [7.079, 8.586, 5.959], [3.236, 1.346, 10.906], [4.397, 6.359, 8.835], [4.321, 5.8, 7.339], [6.1, 7.513, 12.096], [2.743, 9.629, 13.65], [9.069, 8.672, 10.238], [8.168, 3.854, 11.618], [1.806, 6.639, 13.526], [0.946, 1.65, 8.6], [9.364, 7.34, 9.351], [2.76, 8.645, 8.37], [5.941, 1.492, 9.855], [2.022, 2.18, 14.073], [8.089, 6.135, 5.732], [7.242, 4.876, 6.379], [6.747, 8.788, 11.378], [4.345, 1.253, 9.685], [3.623, 9.609, 12.268], [6.336, 0.711, 5.476], [4.828, 6.958, 11.296], [4.002, 4.526, 10.973], [6.229, 2.314, 7.516], [0.291, 6.254, 14.021], [2.487, 3.231, 12.884], [0.662, 1.818, 6.99], [0.393, 9.435, 6.383], [3.767, 2.085, 8.45], [6.037, 2.273, 5.918], [2.039, 2.406, 6.414], [8.977, 3.139, 8.187], [6.831, 1.205, 8.516], [3.091, 10.176, 10.858], [0.237, 0.528, 6.084], [6.647, 10.227, 7.895], [4.456, 2.57, 5.777], [3.451, 2.866, 7.033], [8.281, 9.354, 11.485], [1.895, 8.942, 5.941], [2.526, 4.287, 11.639], [9.952, 2.892, 6.905], [6.951, 3.549, 5.407], [3.434, 4.455, 7.315], [9.718, 8.455, 5.789], [8.378, 7.651, 6.324], [3.039, 2.3, 15.313], [1.711, 3.719, 10.363], [3.227, 8.516, 6.796], [8.924, 8.936, 12.939], [2.026, 5.773, 12.139], [8.936, 7.747, 15.982], [3.613, 6.975, 6.468], [1.808, 8.291, 13.478], [6.345, 5.094, 10.037], [6.135, 9.835, 6.398], [8.848, 6.038, 10.156], [0.512, 7.299, 9.234], [7.189, 6.265, 12.128], [0.296, 9.447, 7.996], [5.799, 5.492, 6.773], [7.691, 5.219, 10.94], [1.651, 9.533, 10.437], [0.9, 0.096, 23.041], [4.735, 8.85, 22.562], [8.824, 3.066, 16.907], [-0.468, 0.099, 24.514], [1.805, 8.449, 19.196], [8.737, 1.845, 24.142], [0.899, 7.096, 23.04], [8.737, 8.844, 24.144], [6.377, 7.112, 20.988], [8.709, 4.198, 20.36], [8.68, 10.318, 20.606], [8.68, 7.652, 20.17], [4.78, 7.098, 24.52], [7.054, 8.996, 20.354], [7.592, 0.095, 24.57], [3.45, 5.252, 20.701], [2.012, 1.846, 22.758], [6.975, 5.305, 20.273], [3.426, 0.552, 20.301], [1.353, 4.664, 16.708], [-0.468, 7.098, 24.515], [7.592, 3.596, 24.568], [3.484, 8.844, 24.145], [6.148, 7.096, 23.046], [1.939, 1.935, 18.188], [-0.516, 5.351, 22.557], [4.971, 1.842, 20.247], [7.26, 1.846, 22.758], [4.999, 5.48, 19.531], [7.165, 0.876, 16.338], [8.682, 7.545, 17.918], [0.899, 3.596, 23.041], [8.635, 1.926, 20.632], [7.591, 7.095, 24.571], [4.78, 0.097, 24.519], [7.261, 5.347, 22.757], [7.597, 1.834, 18.963], [3.149, 8.948, 20.536], [7.262, 8.845, 22.758], [4.78, 3.597, 24.52], [3.484, 5.345, 24.146], [0.859, 3.588, 20.95], [6.212, 3.484, 20.932], [3.485, 1.844, 24.147], [6.688, 2.582, 17.126], [-0.357, 1.748, 19.436], [-0.515, 8.85, 22.558], [4.734, 5.35, 22.563], [1.95, 5.417, 19.333], [-0.468, 3.597, 24.513], [2.339, 3.596, 24.568], [1.043, -0.038, 20.945], [0.552, 7.077, 21.012], [1.747, 1.822, 20.103], [7.184, 6.027, 18.388], [6.149, 0.095, 23.047], [6.119, 0.249, 20.95], [8.172, 0.45, 11.364], [-0.437, 6.108, 18.431], [2.34, 0.095, 24.569], [5.424, 7.195, 18.271], [-0.516, 1.85, 22.556], [2.013, 8.846, 22.754], [7.028, 8.668, 18.399], [8.736, 5.345, 24.143], [6.148, 3.596, 23.046], [4.733, 1.851, 22.562], [-0.028, 5.309, 20.265], [3.903, 6.294, 17.223], [2.339, 7.095, 24.568], [-0.162, 8.89, 20.257], [2.012, 5.346, 22.756], [3.152, 3.322, 17.167], [5.064, 2.167, 18.268], [4.766, 8.64, 19.468], [3.394, 3.143, 20.469], [5.712, 3.926, 16.085], [3.259, 7.104, 21.222], [2.864, 6.138, 14.622], [-0.631, 9.127, 18.314], [5.824, 9.491, 15.081], [0.163, 1.797, 11.208], [9.019, 2.044, 12.406], [3.717, 9.5, 14.932], [9.292, 1.034, 17.589], [4.891, 5.91, 15.257], [5.752, 7.77, 16.3], [8.818, 7.106, 13.996], [0.477, 2.6, 14.496], [5.852, 7.8, 13.657], [10.17, 4.249, 15.614], [1.666, 6.722, 17.635]]}, "run_times": ["melt and quench of 2 cells with the learned potential PET-MAD, 64 runs (164 atoms): 2,056 to 6,137 s each on 4 vCPUs (AMD EPYC, Intel Xeon).", "r²SCAN relaxation, 128 runs (164 atoms): 102 to 1,683 s each on 16 vCPUs (AMD EPYC, Intel Xeon).", "HSE06 single point, 4 runs (164 atoms): 392 to 1,036 s each on 16 vCPUs (AMD EPYC, Intel Xeon)."]}